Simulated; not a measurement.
{"formula": "CaZrO3", "space_group": "Pnma", "property": "the elastic constants, and the bulk, shear and Young's moduli", "method": {"name": "small strains, starting from the crystal as relaxed in BLYP", "program": "our DFT code", "run_in": "BLYP", "as_run": ["Our DFT code strained the relaxed crystal, in BLYP."], "in_general": "The cell is strained slightly along each independent direction, its atoms are relaxed, and the elastic constants are read from the stresses, in the ground state's own method and magnetic order. The moduli are Hill's means for a dense polycrystal at 0 K. They say how a perfect crystal gives at first, and nothing of when it yields or breaks. Our DFT code, VASP or ABINIT gives the forces and stresses, and our own scripts fit the constants to them. Outside our DFT code they also relax the atoms, and they correct VASP's stress for its cutoff."}, "notes": ["Our DFT code strained the relaxed crystal, in BLYP."], "values": {"bulk_modulus_in_GPa": 144, "shear_modulus_in_GPa": 85, "Young's_modulus_in_GPa": 213}, "structure": {"cell": {"a": 5.849, "b": 8.141, "c": 5.662}, "sites": [["Ca", "4c", 0.0489, 0.25, 0.4872], ["Zr", "4a", 0, 0, 0], ["O", "4c", 0.4587, 0.25, 0.6071], ["O", "8d", 0.2007, 0.5569, 0.6983]], "relaxed_in": "BLYP", "starting_structure": "a measured one from the Crystallography Open Database"}, "notes_on_the_results": {"notes": ["Elastic constants in GPa (atoms relaxed under strains of about 1%, x along a and y in the plane of a and b): C₁₁ = 275, C₁₂ = 80.1, C₁₃ = 99.6, C₂₂ = 261, C₂₃ = 79.0, C₃₃ = 248, C₄₄ = 78.1, C₅₅ = 87.7, C₆₆ = 85.3.", "A polycrystal, by Hill's mean: bulk modulus 144 GPa, shear modulus 85.0 GPa, Young's modulus 213 GPa, Poisson's ratio 0.25."]}, "run_times": {"this_calculation": ["Our DFT code, BLYP relaxation in a fixed cell for the elastic constants, 7 runs (20 atoms, 72 k-points): from 11 s to 31 s (both of those: 4 steps) on 16 vCPUs, summing to 2.0 min."]}}